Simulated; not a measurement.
{"formula": "Cs2RbInP2", "space_group": "Ibam", "property": "self-trapping of a carrier as a small polaron", "of": {"carrier": "electron"}, "method": {"name": "r²SCAN+rVV10 supercell at one k-point, searched from several distortions in PBEsol, with the carrier's self-interaction avoided by taking its energy from an orbital of the distorted, neutral cell and its forces from a run with a twentieth of it, and corrected for the cell's size", "program": "VASP 6.6.1, with our DFT code for the permittivities, and pydefect 0.10.1 for the correction", "known_error": "In 34 cases in oxides and halides, of which only three were free holes, it agreed with measurement on whether a carrier traps itself."}, "notes": ["A starting distortion around a single atom was calculated for In, Cs and Rb, and for no other element.", "The remaining notes are on the crystal's structure and ground state.", "The gap in r²SCAN+rVV10 is typically 20 to 30% too narrow, by our tests."], "structure": {"cell": {"a": 7.793, "b": 15.658, "c": 6.931}, "sites": [["Cs", "8j", 0.2345, 0.3218, 0], ["Rb", "4a", 0, 0, 0.25], ["In", "4b", 0.5, 0, 0.25], ["P", "8j", 0.1808, 0.5909, 0]], "relaxed_in": "r²SCAN+rVV10", "starting_structure": "a calculated one from the Alexandria database"}, "values": {"trapping_energy_eV": 0.0}, "ground_state": {"method": "r²SCAN+rVV10", "program": "our DFT code", "energy_above_hull_meV_per_atom": 0, "magnetic_order": "none"}, "notes_on_the_results": {"notes": ["The supercell has 48 atoms, and its images lie 10.4 Å apart. In that cell, at one mean-value k-point, away from Γ, VASP relaxed four starting distortions with PBEsol, and then with r²SCAN+rVV10 the lowest that stayed localised. In r²SCAN+rVV10, at that k-point, the undistorted cell's lowest empty orbital is 37% on In, 29% on Cs, 18% on P and 16% on Rb, counting only what lies within spheres about the atoms, which would miss much of it if it is s-like.", "No self-trapped electron was found. Held on a single In (one with 4 P neighbours), it costs 0.66 eV more than a free electron at the conduction-band bottom, and is on the verge of spreading out. So the trapping energy is given as 0. A large polaron, wider than the cell, isn't ruled out."]}, "run_times": {"this_property": ["Our DFT code, r²SCAN single point, 2 runs (12 atoms): 11 s (24 k-points) and 16 s (96 k-points) on 4 vCPUs (Intel Xeon).", "Our DFT code, r²SCAN single point with band energies, 2 runs (12 atoms, 24 k-points): 16 s (bands at 20 k-points) and 22 s (bands at 30 k-points) on 4 vCPUs (Intel Xeon).", "Our DFT code, r²SCAN DFPT Γ-point phonons, permittivity and Born charges with their ground state (12 atoms, 48 k-points, further k-points of its own for the field's response): 43 s on 16 vCPUs (AMD EPYC).", "pydefect, finite-size charge corrections, 5 runs: 4 to 6 s each on 4 vCPUs (Intel Xeon), summing to 25 s."]}}